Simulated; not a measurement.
{"formula": "SiS2", "space_group": "I-42d", "property": "pair of antisites", "of": {"defect": "S and Si on each other's sites", "charge": 0}, "method": {"name": "r²SCAN supercell, relaxed in a fixed cell", "program": "dft", "known_error": "It wasn't checked against measurement; in seven tests a larger cell changed it by up to 0.34 eV, and may change it by more where the two atoms aren't neighbours or leave their sites."}, "notes": ["Two nearby atoms of unlike elements, from among S and Si, were exchanged in a supercell of 60 atoms that repeats every 10.3 Å, and all atoms were relaxed in the fixed cell.", "Only the neutral defect was calculated, though in a crystal with a gap a charged one may cost less.", "The remaining notes are on the crystal's structure and ground state.", "The measured crystal that matches it was made under high pressure, and may be only metastable at normal pressure.", "A real form can lie above another if it is made at high pressure or temperature. DFT can also misrank two forms, as r²SCAN puts rutile above anatase, and hcp Co above bcc.", "The gap in r²SCAN is typically 20 to 30% too narrow, by our tests."], "caution": "Some of these results are doubtful; see the notes after them.", "structure": {"cell": {"a": 5.553, "c": 8.7}, "sites": [["Si", "4a", 0, 0, 0], ["S", "8d", 0.2177, 0.25, 0.125]], "relaxed_in": "r²SCAN", "starting_structure": "a measured one from the Crystallography Open Database"}, "values": {"energy_to_exchange_two_nearby_atoms_eV": 6.51}, "ground_state": {"method": "r²SCAN", "program": "dft", "energy_above_hull_meV_per_atom": 22, "magnetic_order": "none"}, "notes_on_the_results": {"notes": ["The pair is S–Si (2.14 Å), whose exchange takes 6.51 eV.", "The mean distance to the atoms that were nearest to each site goes from 2.14 to 2.29 Å with Si on S's site (1 S and 1 Si, which end at 2.15 to 2.43 Å) and from 2.14 to 2.38 Å with S on Si's site (1 Si and 3 S, which end at 2.09 to 3.08 Å). The distances that shorten by 0.4 Å or more, to under 3.6 Å, are 1 S–Si from 3.67 to 2.62 Å, 1 S–Si from 4.19 to 3.47 Å and 1 S–S from 3.88 to 3.40 Å. Besides, 1 S and 1 Si move by 0.8 Å.", "The crystal's gap in r²SCAN is 3.53 eV, and the swap leaves 2.0 electrons in it, about 0.5 eV above the valence band, and 4.0 electrons in it, about 1.1 eV above the valence band, and 2.0 empty states in it, about 2.2 eV above the valence band, and 2.0 empty states in it, about 2.8 eV above the valence band. Further empty levels lie down to about 0.3 eV under the conduction band.", "A learned potential (PET-OMat) gave DFT its first guess, and found no other low minimum by pushing the atoms around this pair, leaving aside any in which it goes back. The relaxation kept any symmetry that the pair has, which may be all that stops its atoms from going back.", "The remaining notes are on the crystal's structure and ground state.", "The crystal lies 22 meV per atom above another structure of this formula, one built by analogy with a form of GeS₂, in space group P2_1/c, whose strongest bonds, judged by their lengths, form layers."]}, "run_times": {"this_property": ["The learned potential PET-OMat, relaxations of a supercell with an antisite pair (60 atoms, 1 defect position): 34 s on 16 vCPUs (Intel Xeon).", "r²SCAN relaxation in a fixed cell, 2 runs (60 atoms, 8 k-points): 24 s (6 steps) and 46 s (11 steps) on 16 vCPUs (AMD EPYC).", "r²SCAN single point, 3 runs (60 atoms): from 27 s (8 k-points, spin-polarised) to 43 s (12 k-points) on 16 vCPUs (AMD EPYC), summing to 1.8 min.", "r²SCAN single point, 2 runs (6 atoms): 9 s (80 k-points) and 11 s (120 k-points) on 4 vCPUs (AMD EPYC).", "Together these used 58 vCPU-minutes.", "Its runs, timed or not, include those on the perfect crystal."]}}